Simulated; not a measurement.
{"formula": "K3Pu3TeS8", "space_group": "R-3m", "property": "Bader charges", "method": {"name": "r²SCAN+rVV10, with Bader's analysis of the density", "program": "our DFT code", "known_error": "In our tests on over 100 crystals, our DFT code's and VASP's mean charges of an element differed by 0.01 e in the median, and by about 0.3 e at most, in perchlorates, where our DFT code's match a calculation with all the electrons."}, "notes": ["Sites are numbered by element in the order of the structure's list, and are given only where an element's atoms differ by 0.05 e or more.", "A Bader charge is not an oxidation state: in a salt it's usually smaller, and in an alloy it also counts how the atoms share the space.", "Our own script averages the atoms' charges, and gives any maximum of the density on a bond between two like atoms of a non-metal or metalloid to those atoms.", "The values leave out spin–orbit coupling.", "The remaining notes are on the crystal's structure and ground state.", "A partly filled 5f shell has several states in r²SCAN, and a calculation can end in one that is up to 0.1 eV per atom above the lowest, with another gap and another ranking of the magnetic orders.", "r²SCAN puts the filled 5f levels of plutonium too high and the empty ones too low, so the real gap may be much wider than r²SCAN's.", "With spin–orbit coupling a gap in r²SCAN+rVV10 is usually too narrow, so it needn't be nearer the real one than the gap without.", "r²SCAN+rVV10 can choose the wrong magnetic order, or give one to a crystal that really has none."], "caution": "The crystal's structure or ground state is in some doubt; see the notes after the results.", "values": {"mean_charges_e": {"K": 0.82, "Pu": 1.82, "Te": 1.27, "S": -1.15}, "charges_of_unlike_sites_e": {"S1": -1.3, "S2": -1.1}, "mean_basin_volumes_Å3": {"K": 21.5, "Pu": 20.9, "Te": 20.0, "S": 32.9}}, "structure": {"cell": {"a": 8.156, "c": 21.945}, "sites": [["K", "9d", 0.5, 0, 0.5], ["Pu", "9e", 0.5, 0, 0], ["Te", "3a", 0, 0, 0], ["S", "6c", 0, 0, 0.2646], ["S", "18h", 0.1601, 0.8399, 0.0661]], "relaxed_in": "r²SCAN+rVV10", "starting_structure": "a calculated one from the Alexandria database"}, "ground_state": {"method": "r²SCAN+rVV10", "program": "our DFT code", "energy_above_hull_meV_per_atom": 43, "magnetic_order": "ferromagnetic", "kind_of_order_is_decided_in_this_method": false}, "notes_on_the_results": {"notes": ["The basins leave out 3% of the cell, where the density is under 0.001 electrons per bohr³.", "The remaining notes are on the crystal's structure and ground state.", "The ground state's moments on plutonium are the spins alone, without the orbital moments that spin–orbit coupling brings. The real moments on plutonium, and their order, may be quite different, or they may vanish.", "The magnetic order is undecided, since the lowest states are too close to rank with confidence."]}, "run_times": {"this_property": ["Our DFT code, r²SCAN+rVV10 single point with Bader charges (15 atoms, 98 k-points, spin-polarised): 59 s on 16 vCPUs (Intel Xeon)."]}}